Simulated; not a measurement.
{"formula": "Ba2CaTaO6", "space_group": "C2/m", "property": "plasma frequency and Fermi velocity", "method": {"name": "r²SCAN", "program": "The DFT code and BoltzTraP2 26.3.1", "known_error": "In our tests on 28 metals, its plasma frequencies missed the measured ones by 13% in the median and were mostly too high, most of all in the magnets Fe and FeSn, at 1.7 and 2.6 times the measured."}, "notes": ["BoltzTraP2 interpolated the bands from 1025 irreducible k-points. The sums over the Fermi surface are at 300 K, without spin–orbit coupling. The plasma frequency is Drude's, unscreened. All electrons are taken to have one mean free path λ, which isn't calculated. Correlations that make electrons heavier are left out.", "These are the figures of the magnetic order that is given, and can change much with that order.", "The remaining notes are on the crystal's structure and ground state.", "Without a U, r²SCAN can turn an insulating oxide or halide with moments into a metal.", "r²SCAN can give a metal moments that are too large, or that the real one lacks, and can choose the wrong order."], "values": {"plasma_frequency_eV": 1.23, "rms_fermi_velocity_1e5_m_per_s": 1.24, "resistivity_times_mean_free_path_1e-16_ohm_m2": 43.0, "lowest_plasma_frequency_eV": 1.13, "highest_plasma_frequency_eV": 1.29, "resistivity_times_mean_free_path_along_best_axis_1e-16_ohm_m2": 40.2, "resistivity_times_mean_free_path_along_worst_axis_1e-16_ohm_m2": 49.4, "spin_polarisation_of_current_percent": -100}, "structure": {"cell": {"a": 10.407, "b": 5.999, "c": 6.043, "beta": 125.37}, "sites": [["Ba", "4i", 0.2496, 0, 0.7477], ["Ca", "2a", 0, 0, 0], ["Ta", "2d", 0, 0.5, 0.5], ["O", "4i", 0.2684, 0, 0.2213], ["O", "8j", 0.0246, 0.2668, 0.2938]], "relaxed_in": "r²SCAN", "starting_structure": "a calculated one from the Open Quantum Materials Database"}, "ground_state": {"method": "r²SCAN", "program": "dft", "energy_above_hull_meV_per_atom": 81, "magnetic_order": "ferromagnetic"}, "notes_on_the_results": {"notes": ["The plasma frequency is 1.29 eV along b, 1.26 at 15° from c and 1.13 at 15° from the normal to the bc plane, with a root mean square of 1.23.", "The resistivity times λ is 40.2 × 10⁻¹⁶ Ω m² along b, 40.6 at 20° from c and 49.4 at 20° from the normal to the bc plane, with a harmonic mean of 43.0.", "The mean plasma frequency is 0.00 eV for the majority spin and 1.23 eV for the minority spin, which add in squares. In these sums the two spins have 0.00 and 0.58 states per eV and atom. With one relaxation time, the current's spin polarisation is 100%, in favour of the minority spin."]}, "run_times": {"this_property": ["r²SCAN single point with band energies, 6 runs (10 atoms, 576 k-points, spin-polarised): from 24 s (bands at 150 k-points) to 53 s (bands at 320 k-points) on 16 vCPUs (AMD EPYC), summing to 4.0 min.", "BoltzTraP2, band interpolation and Boltzmann transport, 3 runs (10 atoms, 12 bands): from 6 s (366 irreducible k-points) to 12 s (1,025 irreducible k-points) on 4 vCPUs (AMD EPYC), summing to 25 s.", "Together these used 66 vCPU-minutes."]}}